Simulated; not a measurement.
{"formula": "CuMnVO4", "space_group": "Cmcm", "property": "refractive index and optical absorption", "method": {"name": "r²SCAN+U by independent particles, moved to HSE06's gap, without excitons, local fields, phonons or spin–orbit coupling", "program": "dft", "known_error": "We have no test on magnets, and in our tests on 54 other crystals with direct gaps over 1.2 eV, it missed the refractive index measured below the gap by 3% on average."}, "notes": ["In a magnet one shift for all transitions is crude, and those within an ion's own shell, which colour many such crystals, are missing.", "The onsets share the error of HSE06's gap. In our tests on 44 magnetic insulators of 3d metals, HSE06 missed the measured gap, mostly an edge of absorption, by 0.7 eV on average, and was usually too wide.", "The remaining notes are on the crystal's structure and ground state.", "r²SCAN binds monovalent Cu in oxides too weakly against divalent Cu and the metal, by about 0.1 eV for each Cu atom in our test against measurement. So it makes Cu₂O unstable against CuO and Cu, though the real one is stable.", "In our tests on oxides of divalent Mn or Ni, the gap in r²SCAN with a U was mostly too narrow, by up to 1.8 eV.", "r²SCAN+U can choose the wrong magnetic order, or give one to a crystal that really has none."], "values": {"refractive_index_at_long_wavelengths": 2.41, "electronic_permittivity": 5.79, "refractive_index_at_589_nm": 2.67, "refractive_index_at_589_nm_by_polarisation": {"along a": 2.38, "along b": 2.52, "along c": 3.06}, "birefringence_at_long_wavelengths": 0.414, "birefringence_at_589_nm": 0.684, "abbe_number": null, "onset_of_direct_absorption_at_1_per_μm_eV": 2.52, "onset_above_band_gap_eV": 0.1, "onset_of_direct_absorption_at_10_per_μm_eV": 2.65, "direct_absorption_at_589_nm_per_μm": 0, "efficiency_of_an_ideal_solar_cell_0.5_μm_thick_by_direct_absorption_percent": 11.5}, "structure": {"cell": {"a": 5.823, "b": 8.725, "c": 6.372}, "sites": [["Cu", "4c", 0, 0.3203, 0.25], ["Mn", "4a", 0, 0, 0], ["V", "4c", 0, 0.6394, 0.25], ["O", "8f", 0, 0.247, 0.5316], ["O", "8g", 0.2447, 0.5204, 0.25]], "relaxed_in": "r²SCAN+U (U = 1.7 eV on Mn and 1 eV on V)", "starting_structure": "a measured one from the Crystallography Open Database"}, "ground_state": {"method": "r²SCAN+U", "program": "dft", "energy_above_hull_meV_per_atom": 25, "magnetic_order": "antiferromagnetic"}, "notes_on_the_results": {"notes": ["Every transition is moved up by 1.17 eV, which makes the least direct gap 2.52 eV, as in HSE06. The band gap in HSE06 is 2.42 eV, and without phonons nothing is absorbed between the two.", "The transition across r²SCAN+U's least direct gap is weak: its Kane energy 2|p|²/m is 0.07 eV, as a mean over polarisations (0.00 along a, 0.00 along b and 0.21 along c). No transition at that point up to 3.0 eV higher has a mean Kane energy of 1 eV.", "Some polarisation reaches 1 per μm at 2.52 eV, and at 2.69 eV all of them do, a spread of 0.17 eV. By axis, it is first reached at 2.65 eV along a, 2.69 eV along b and 2.52 eV along c.", "Up to 10 eV, the mean ε₂, smoothed, has peaks of 4.4 at 3.4 eV, 7.8 at 4.4 eV, 4.3 at 5.6 eV and 4.1 at 6.7 eV.", "The mean index rises by 0.5543 from 656 to 486 nm, for an Abbe number of 3.0, which doesn't count, since the crystal absorbs at or near those wavelengths.", "Sunlight (AM1.5G) offers 7.3 mA/cm² above the band gap of 2.42 eV, of which a film 500 nm thick on a mirror, with no reflection at its front, absorbs 5.9 by direct transitions. With only the radiative loss of a perfect absorber with that gap, a film's efficiency would be 11.5%."]}, "run_times": {"this_property": ["HSE06 single point with band energies (28 atoms, 24 k-points, bands at 3 k-points, spin-polarised): 82 s on 16 vCPUs (AMD EPYC).", "r²SCAN+U single point with independent-particle optics, 2 runs (28 atoms, 120 k-points, spin-polarised): 50 s (1 k-point for the optics, 75 empty bands) and 22 min (115 empty bands) on 16 vCPUs.", "Together these used 6.5 vCPU-hours."]}}